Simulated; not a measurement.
{"formula": "MnNiP", "space_group": "Pnma", "property": "altermagnetism and spin splitting", "method": {"name": "r²SCAN", "program": "The DFT code and BoltzTraP2 26.3.1", "known_error": "Its classing of a given order agreed with a second analysis for all 137 antiferromagnets in our tests, and r²SCAN overstated the largest splitting by 40% in the one metal that we set against photoemission (Yang et al., arXiv:2405.12575)."}, "notes": ["A mean splitting is over a k-mesh with points where symmetry allows no splitting, which in our tests made it typically 5% too low, and can hide most of a small one.", "The remaining notes are on the crystal's structure and ground state.", "r²SCAN can give a metal moments that are too large, or that the real one lacks, and can choose the wrong order.", "r²SCAN's large moments on Mn made several metals' volumes over 5% too large in our tests."], "structure": {"cell": {"a": 5.87, "b": 3.585, "c": 6.794}, "sites": [["Mn", "4c", 0.0286, 0.25, 0.1718], ["Ni", "4c", 0.1458, 0.25, 0.5617], ["P", "4c", 0.2651, 0.25, 0.8737]], "relaxed_in": "r²SCAN", "starting_structure": "a calculated one from the Materials Project"}, "values": {"is_altermagnet": true, "largest_spin_moment_within_a_sphere_μB": 3.44, "wave_type": "d", "mean_splitting_in_the_top_1_eV_of_filled_states_eV": 0.052, "mean_splitting_in_the_bottom_1_eV_of_empty_states_eV": 0.095, "largest_splitting_in_those_filled_states_eV": 0.327, "largest_spin_polarisation_of_a_current_percent": 6, "is_clearly_below_other_sorts_of_order": null, "best_other_order_less_best_altermagnet_meV_per_magnetic_atom": 4.3}, "ground_state": {"method": "r²SCAN", "program": "dft", "energy_above_hull_meV_per_atom": 0, "magnetic_order": "antiferromagnetic"}, "notes_on_the_results": {"notes": ["In the calculated order, spins are parallel out to 2.96 Å, and opposed in all of the Mn–Mn pairs at 3.12 Å and in none at 3.59 Å. The real crystal's pattern can be another.", "It is an altermagnet, of d-wave type. No translation or inversion takes one spin's atoms to the other's, but a twofold screw rotation does. So the two spins' bands are split, with a sign that changes across two surfaces through Γ. Of the orders that were searched, the best that isn't an altermagnet lies 4.3 meV per Mn higher. That compares the best order of each sort on the structure and k-points of the search's rougher runs, and so leaves out what each gains by relaxing. An order that alternates from cell to cell is no altermagnet. For each of the 7 distinct ways to double the cell, the one that is most like this order was also run, with no atom moved from this order's own relaxed structure. The lowest of those, which alternates across the (010) planes, lies 18 meV per Mn higher. The energy that is given for the best other order counts the lowest of the doubled cells too.", "The splittings leave out spin–orbit coupling, and are between each band and the same band of the other spin at its k-point. The largest splitting found in the top 1 eV of the filled states is 0.33 eV, between −1.11 and −0.78 eV from the Fermi level, at a point near k = (0.31, 0.04, 0.36). Bands are paired in order of energy, which understates a splitting where they cross. By BoltzTraP2, at 300 K and with one relaxation time for both spins, a current is polarised by up to 6%, one way along [3 0 2] and the other way along [3 0 −2]. Here k is in the reciprocal axes of the conventional cell."]}, "run_times": {"this_property": ["BoltzTraP2, band interpolation and Boltzmann transport for one spin (12 atoms, 7 bands, 399 irreducible k-points): 4 s on 16 vCPUs (AMD EPYC).", "r²SCAN single point, 8 runs (spin-polarised): from 16 s (12 atoms, 384 k-points) to 57 s (24 atoms, 192 k-points) on 16 vCPUs (AMD EPYC), summing to 5.2 min.", "Together these used 85 vCPU-minutes."]}}